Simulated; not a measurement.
{"formula": "Cu2MnSnSe2S2", "space_group": "C2", "property": "Bader charges", "method": {"name": "r²SCAN, with Bader's analysis of the density", "program": "our DFT code", "known_error": "In our tests on over 100 crystals, our DFT code's and VASP's mean charges of an element differed by 0.01 e in the median, and by about 0.3 e at most, in perchlorates, where our DFT code's match a calculation with all the electrons."}, "notes": ["A Bader charge is not an oxidation state: in a salt it's usually smaller, and in an alloy it also counts how the atoms share the space.", "Our own script averages the atoms' charges, and gives any maximum of the density on a bond between two like atoms of a non-metal or metalloid to those atoms.", "The values leave out spin–orbit coupling.", "The remaining notes are on the crystal's structure and ground state.", "r²SCAN can choose the wrong magnetic order, or give one to a crystal that really has none."], "caution": "The crystal's structure or ground state is in some doubt; see the notes after the results.", "structure": {"cell": {"a": 12.428, "b": 5.614, "c": 5.63, "beta": 116.69}, "sites": [["Cu", "4c", 0.2503, 0, 0.2788], ["Mn", "2a", 0, 0.4815, 0], ["Sn", "2b", 0, 0.0066, 0.5], ["Se", "4c", 0.138, 0.746, 0.8919], ["S", "4c", 0.1333, 0.2512, 0.3821]], "relaxed_in": "r²SCAN", "starting_structure": "a calculated one from the Open Quantum Materials Database"}, "values": {"mean_charges_e": {"Cu": 0.49, "Mn": 1.16, "Sn": 1.36, "Se": -0.8, "S": -0.95}, "mean_basin_volumes_Å3": {"Cu": 14.6, "Mn": 14.7, "Sn": 20.2, "Se": 29.7, "S": 25.9}}, "ground_state": {"method": "r²SCAN", "program": "our DFT code", "energy_above_hull_meV_per_atom": 25, "magnetic_order": "antiferromagnetic"}, "notes_on_the_results": {"notes": ["The remaining notes are on the crystal's structure and ground state.", "Without a U, the gap in r²SCAN of a compound with moments on an open d shell can be several times too narrow."]}, "run_times": {"this_property": ["Our DFT code, r²SCAN single point with Bader charges (16 atoms, 300 k-points, spin-polarised): 95 s on 16 vCPUs (AMD EPYC)."]}}